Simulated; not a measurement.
{"series": "recombinative desorption, as the site changes (reaction: Cl* + H* → HCl(g); crystal: Si₀.₂₅Ge₀.₇₅; face: (001)-2×1; cover of the other sites: H; strain: that of growth on Si)", "what_changes": "the site", "about": "These values are gathered from the members' own records, and the series may have further members that aren't given here. A pair of members is compared in the methods that have both. The methods disagree on it if two put it in opposite orders, each by more than any stated margin, and it's otherwise too close to tell if one is within that margin. Signs are counted likewise. A percentage is null where the mean size is within the margin. Agreement between methods doesn't show that they're right.", "quantities": [{"quantity": "the reaction energy, in eV", "methods_and_checks": [{"for": ["at neighbouring atoms of two dimers in one row (Si–Cl and Si–H)"], "about": "Plane-wave PAW DFT on slabs in the DFT code, with no zero-point terms. A learned potential proposed the structures, r²SCAN+rVV10 converged them, and any other method is a single point on those. This sort of step missed our check against measurements. Against 6 measured barriers to the desorption of H₂ from Si, Ge and diamond, and of HCl and HBr from Ge, with zero-point terms added and the lowest of our mechanisms for each, r²SCAN+rVV10 was off by 0.33 eV on average (15% of their mean size), and too high in 4. On the same structures the error was 0.34 eV (15%) in HSE06-D3(BJ), 0.43 eV (19%) in rev-vdW-DF2, 0.49 eV (21%) in RPBE. Of 8 differences over 0.3 eV between those cases, r²SCAN+rVV10 had the right sign in 8, and was off by 0.63 eV (39%) on average. Most of the references rest on desorption peaks with an assumed prefactor, and are uncertain by about 15%. The largest misses, on diamond, are each for one mechanism. RPBE has no dispersion term, so can put a state that dispersion binds, as it does a large adsorbed molecule, far too high. The methods' agreement is therefore also counted without it."}, {"for": ["at the two atoms of one dimer (Si–Cl and Si–H)"], "about": "Plane-wave PAW DFT on slabs in the DFT code, with no zero-point terms. A learned potential proposed the structures, r²SCAN+rVV10 converged them, and any other method is a single point on those. This sort of step missed our check against measurements. Against 6 measured barriers to the desorption of H₂ from Si, Ge and diamond, and of HCl and HBr from Ge, with zero-point terms added and the lowest of our mechanisms for each, r²SCAN+rVV10 was off by 0.33 eV on average (15% of their mean size), and too high in 4. On the same structures the error was 0.34 eV (15%) in HSE06-D3(BJ), 0.43 eV (19%) in rev-vdW-DF2, 0.49 eV (21%) in RPBE. Of 8 differences over 0.3 eV between those cases, r²SCAN+rVV10 had the right sign in 8, and was off by 0.63 eV (39%) on average. Most of the references rest on desorption peaks with an assumed prefactor, and are uncertain by about 15%. The largest misses, on diamond, are each for one mechanism. RPBE has no dispersion term, so can put a state that dispersion binds, as it does a large adsorbed molecule, far too high. The methods' agreement is therefore also counted without it. A value “on a cluster” is a hybrid's on the slab, corrected to the named method on a cluster that is cut from it, and so isn't independent of that hybrid's."}], "members": [{"member": "at neighbouring atoms of two dimers in one row (Si–Cl and Si–H)", "r²SCAN+rVV10": 3.24, "HSE06-D3(BJ)": 3.23, "rev-vdW-DF2": 3.13, "RPBE": 2.79}, {"member": "at the two atoms of one dimer (Si–Cl and Si–H)", "r²SCAN+rVV10": 3.03, "HSE06-D3(BJ)": 2.98, "rev-vdW-DF2": 2.69, "RPBE": 2.38, "ωB97M-V on a cluster": 3.09}], "agreement": {"margin": 0.03, "all methods but RPBE and ωB97M-V on a cluster": {"on_each_member's_sign": {"agree": 2, "disagree": 0}, "on_each_pair's_order": {"agree": 1, "disagree": 0}}, "all methods": {"on_each_member's_sign": {"agree": 2, "disagree": 0}, "on_each_pair's_order": {"agree": 1, "disagree": 0}}, "HSE06-D3(BJ) against r²SCAN+rVV10": {"on_each_member's_sign": {"agree": 2, "disagree": 0}, "on_each_pair's_order": {"agree": 1, "disagree": 0}, "mean_difference": -0.03, "mean_absolute_difference_as_percent_of_the_mean_size": 1.0, "mean_absolute_difference_in_changes_between_members_as_percent_of_their_mean_size": 19.0}, "rev-vdW-DF2 against r²SCAN+rVV10": {"on_each_member's_sign": {"agree": 2, "disagree": 0}, "on_each_pair's_order": {"agree": 1, "disagree": 0}, "mean_difference": -0.225, "mean_absolute_difference_as_percent_of_the_mean_size": 7.2, "mean_absolute_difference_in_changes_between_members_as_percent_of_their_mean_size": 109.5}, "RPBE against r²SCAN+rVV10": {"on_each_member's_sign": {"agree": 2, "disagree": 0}, "on_each_pair's_order": {"agree": 1, "disagree": 0}, "mean_difference": -0.55, "mean_absolute_difference_as_percent_of_the_mean_size": 17.5, "mean_absolute_difference_in_changes_between_members_as_percent_of_their_mean_size": 95.2}}}]}